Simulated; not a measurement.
{"formula": "BaZnOSe", "space_group": "Cmcm", "property": "refractive index and optical absorption", "method": {"name": "r²SCAN by independent particles, moved to HSE06's gap, without excitons, local fields, phonons or spin–orbit coupling", "program": "dft", "known_error": "In our tests on 54 crystals with direct gaps over 1.2 eV, it missed the refractive index measured below the gap by 3% on average, while Abbe numbers were about a quarter too high, and absorption near the edge was often only half the measured."}, "notes": ["The onsets share the error of HSE06's gap. In our tests on 150 semiconductors to which it gave 1 to 4 eV, HSE06 missed the measured gap by 0.3 eV on average, and was up to about 1 eV too narrow in ionic ones.", "The remaining notes are on the crystal's structure and ground state.", "The gap of an oxide of Zn, Cd, In or tetravalent Sn in r²SCAN is often half the real one."], "structure": {"cell": {"a": 4.082, "b": 13.255, "c": 6.187}, "sites": [["Ba", "4c", 0, 0.3977, 0.25], ["Zn", "4c", 0, 0.0932, 0.25], ["O", "4a", 0, 0, 0], ["Se", "4c", 0, 0.6934, 0.25]], "relaxed_in": "r²SCAN", "starting_structure": "a calculated one from the Open Quantum Materials Database"}, "values": {"refractive_index_at_long_wavelengths": 2.23, "electronic_permittivity": 4.99, "refractive_index_at_589_nm": 2.33, "refractive_index_at_589_nm_by_polarisation": {"along a": 2.44, "along b": 2.31, "along c": 2.22}, "birefringence_at_long_wavelengths": 0.178, "birefringence_at_589_nm": 0.221, "abbe_number": 17, "onset_of_direct_absorption_at_1_per_μm_eV": 3.38, "onset_above_band_gap_eV": 0.37, "onset_of_direct_absorption_at_10_per_μm_eV": 4.23, "direct_absorption_at_589_nm_per_μm": 0, "efficiency_of_an_ideal_solar_cell_0.5_μm_thick_by_direct_absorption_percent": 2.4}, "ground_state": {"method": "r²SCAN", "program": "dft", "energy_above_hull_meV_per_atom": 25, "magnetic_order": "none"}, "notes_on_the_results": {"notes": ["Every transition is moved up by 0.60 eV, which makes the least direct gap 3.00 eV, as in HSE06. That is also its band gap.", "The transition across r²SCAN's least direct gap, at Γ, is allowed: its Kane energy 2|p|²/m is 1.13 eV, as a mean over polarisations (0.00 along a, 0.00 along b and 3.4 along c).", "Direct absorption that is under 1 per μm, but can still matter in a thick piece, begins at the least direct gap of 3.00 eV.", "Some polarisation reaches 1 per μm at 3.09 eV, and at 3.66 eV all of them do, a spread of 0.57 eV. By axis, it is first reached at 3.37 eV along a, 3.66 eV along b and 3.09 eV along c.", "Up to 10 eV, the mean ε₂, smoothed, has a peak of 7.5 at 7.2 eV.", "Sunlight (AM1.5G) offers 1.8 mA/cm² above the band gap of 3.00 eV, of which a film 500 nm thick on a mirror, with no reflection at its front, absorbs 1.0. With only the radiative loss of a perfect absorber with that gap, a film's efficiency would be 2.4%."]}, "run_times": {"this_property": ["HSE06 single point (8 atoms, 72 k-points): 13 s on 16 vCPUs (AMD EPYC).", "r²SCAN single point with independent-particle optics, 2 runs (8 atoms, 120 k-points): 12 s (1 k-point for the optics, 24 empty bands) and 3.5 min (43 empty bands) on 4 vCPUs (AMD EPYC).", "Together these used 18 vCPU-minutes."]}}